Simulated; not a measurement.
{"formula": "CsPbYBr6", "space_group": "P312", "property": "relaxed structure and formation energy", "method": {"name": "r²SCAN+rVV10", "program": "dft"}, "notes": ["A learned potential took the relaxation's first steps, and DFT finished it. No distortion of lower symmetry was looked for, except any that an order of spins or orbitals brings, so the crystal may be unstable against one.", "The values with spin–orbit coupling rest on a further run, with no atom moved. All the others leave it out. In our tests on four compounds of Pb, formation energies lay 0.12 eV per atom below measured enthalpies on average without the coupling, and 0.03 below with it.", "The hull is built from a list of measured and predicted phases of these elements, in the same method. Most of those were relaxed by a learned potential and then loosely by DFT, which in a few left the potential's cell as it was.", "In our tests the cohesive energies of 22 transition metals missed by 0.4 eV per atom on average, and a compound carries its elements' errors in proportion.", "Without spin–orbit coupling, which lowers free atoms of Tl, Pb, Bi and Po, the cohesive energy is too high.", "The formation energy is relative to bcc Cs, fcc Pb, hcp Y (ferromagnetic in r²SCAN+rVV10, unlike the real metal; the moments lower that metal by about 40 meV per Y atom) and solid Br₂.", "Our list of phases has no other structure of this formula, so none was compared.", "The gap of a halide in r²SCAN+rVV10 is typically 25 to 35% too narrow, by our tests.", "With spin–orbit coupling a gap in r²SCAN+rVV10 is usually too narrow, so it needn't be nearer the real one than the gap without."], "structure": {"cell": {"a": 7.639, "c": 7.369}, "sites": [["Cs", "1a", 0, 0, 0], ["Pb", "1d", "1/3", "2/3", 0.5], ["Y", "1f", "2/3", "1/3", 0.5], ["Br", "6l", 0.3928, 0.0214, 0.7263]], "relaxed_in": "r²SCAN+rVV10", "before_relaxation": {"source": "a calculated one from the Alexandria database", "space_group": "P312", "cell": {"a": 7.705, "c": 7.918}, "sites": [["Cs", "1a", 0, 0, 0], ["Pb", "1d", "1/3", "2/3", 0.5], ["Y", "1f", "2/3", "1/3", 0.5], ["Br", "6l", 0.3861, 0.0228, 0.7096]]}}, "values": {"formation_energy_eV_per_atom": -1.751, "energy_above_hull_meV_per_atom": 47, "cohesive_energy_eV_per_atom": 3.65, "band_gap_eV": 4.31, "gap_is_direct": true, "least_direct_gap_eV": 4.31, "density_g_per_cm3": 4.05, "volume_Å3_per_atom": 41.38, "magnetic_order": "none", "formation_energy_with_spin_orbit_eV_per_atom": -1.717, "band_gap_with_spin_orbit_eV": 3.41, "least_direct_gap_with_spin_orbit_eV": 3.41, "dimensions_of_bonding": 3, "is_polar": false, "nearest_neighbours_Å": {"Y–Br": 2.8, "Pb–Br": 3.02, "Cs–Br": 3.55}, "neighbours": {"Cs": "6 Br at 3.55 Å [CsBr₆ octahedron, angles 86 to 92°]", "Pb": "6 Br at 3.02 Å [PbBr₆ octahedron, angles 78 to 99°]", "Y": "6 Br at 2.80 Å [YBr₆ octahedron, angles 85 to 99°]", "Br": "1 Y at 2.80 Å, 1 Pb at 3.02 Å and 1 Cs at 3.55 Å"}, "lowest_mixture_of_other_formulas": [{"formula": "CsY2Br7", "space_group": "Pnma", "share_of_atoms": 0.556, "formation_energy_eV_per_atom": -2.16, "structure_is_by_analogy": true}, {"formula": "CsPb2Br5", "space_group": "I4/mcm", "share_of_atoms": 0.444, "formation_energy_eV_per_atom": -1.345, "structure_is_from": "the Materials Project"}], "energy_above_that_mixture_meV_per_atom": 47}, "notes_on_the_results": {"notes": ["Through its 6 Br, Pb shares edges with 3 Y. Through its 6 Br, Y shares edges with 3 Pb. That count leaves out Cs.", "No moments survive from a start with parallel spins.", "The band gap is direct, at a point near k = (0.33, 0.33, 0.27). Here k is in the reciprocal axes of the conventional cell."], "on_the_method": {"known_error": "On compounds with a large volume per atom in our tests, it missed measured formation enthalpies by 0.06 eV per atom and volumes by 1.7% on average. Its competing phases and elements may have used any of our builds. Put on one zero, their energies agreed within 0.13 meV per atom in nine of ten, but about one magnetic run in fifty ended in another state."}}, "run_times": {"relaxation_and_ground_state": ["The learned potential PET-MAD, first guess at the structure, which DFT may not use (9 atoms): 17 s on 4 vCPUs (Intel Xeon).", "r²SCAN+rVV10 single point, 2 runs (9 atoms, 3×3×3 k-mesh): 8 s and 13 s (spin-polarised) on 4 vCPUs (AMD EPYC).", "r²SCAN+rVV10 relaxation, 2 runs (9 atoms, 3×3×3 k-mesh): 8 s (2 steps) and 18 s (9 steps) on 4 vCPUs (AMD EPYC).", "r²SCAN+rVV10 relaxation (9 atoms, 5×5×5 k-mesh, 2 steps): 6 s on 16 vCPUs (AMD EPYC).", "r²SCAN+rVV10 single point with band energies, 3 runs (9 atoms, 3×3×3 k-mesh): from 8 s (bands at 6 k-points) to 20 s (bands at 40 k-points) on 4 vCPUs (AMD EPYC), summing to 39 s.", "r²SCAN+rVV10+SOC single point with band energies, 2 runs (9 atoms, 3×3×3 k-mesh): 9 s (bands at 11 k-points) and 12 s (with a search for the band edges over many further k-points) on 16 vCPUs (AMD EPYC).", "Together these used 14 vCPU-minutes."]}}